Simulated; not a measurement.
{"formula": "DyCrO4", "space_group": "I4_1/amd", "property": "surface energy and work function", "of": {"face": "(1 0 1)", "termination": "O, with CrO at 1.69 Å and O at 2.45 Å beneath it as cut"}, "method": {"name": "r²SCAN on a slab", "program": "our DFT code", "known_error": "In our r²SCAN tests on four faces of Fe and Ni, work functions were 0.25 to 1.0 eV too low, and Fe's mean surface energy matched measurement; other magnets' are untested."}, "notes": ["The slab was started in the crystal's magnetic order, and no other was tried at the face.", "The surface stress is rough: in our test on one face of a metal, it went from 0.8 to 1.9 N/m with the mesh and the thickness.", "The moments are sizes, for each element's outermost atoms, however deep those lie. Each is within a sphere whose radius is about 0.4 of its atom's shortest bond, so a change in that bond at the face changes the value by that alone.", "The cut isn't flat, but goes round some atoms.", "The cut breaks 17.9 Dy–O (2.30 to 2.41 Å) bonds per nm², for the two new faces together.", "The slab's atoms weren't shaken in DFT, so any distortion that orders the orbitals at the face may have been missed. In our tests with a U on six faces whose ions have a choice of orbitals, shaking lowered two surface energies, by 12 and 23%.", "The slab is bare and stoichiometric. A learned potential (PET-OMat) chose its cut and starting positions, from which r²SCAN relaxed it. A reconstruction may have been missed, and no other thickness was tried.", "The remaining notes are on the crystal's structure and ground state.", "Dy is calculated as trivalent, with its 4f electrons held in the core, so their moment and levels are left out. Its PAW file is pslibrary's, regenerated with an added f projector that was set by agreement with VASP.", "Without a U, r²SCAN can turn an insulating oxide or halide with moments into a metal.", "r²SCAN can give a metal moments that are too large, or that the real one lacks, and can choose the wrong order."], "caution": "Some of these results are doubtful; see the notes after them.", "structure": {"origin_choice": 2, "cell": {"a": 7.102, "c": 6.227}, "sites": [["Dy", "4a", 0, 0.75, 0.125], ["Cr", "4b", 0, 0.25, 0.375], ["O", "16h", 0, 0.0674, 0.2003]], "relaxed_in": "r²SCAN", "starting_structure": "a measured one from the Crystallography Open Database", "slab": {"atoms": 72, "thickness_A": 14.0, "surface_cell": {"a": 5.95, "b": 11.6, "gamma": 76.6}}}, "values": {"surface_energy_J_per_m2": 0.93, "work_function_eV": 5.55, "tensile_surface_stress_averaged_over_directions_N_per_m": 0.5, "outer_atoms_move_out_from_slab_middle_A": {"O": -0.06}, "moment_within_spheres_of_topmost_atoms_μB": {"Cr": 0.03}, "their_moment_within_spheres_in_the_crystal_μB": {"Cr": 0.77}}, "ground_state": {"method": "r²SCAN", "program": "our DFT code", "energy_above_hull_meV_per_atom": 0, "magnetic_order_without_4f_moments": "ferromagnetic", "kind_of_order_is_decided_in_this_method": false}, "notes_on_the_results": {"notes": ["In r²SCAN+U (U = 1 eV on Cr) the crystal has a gap of 0.39 eV. Here it's relaxed and cut without the U, which our slabs keep only for closed shells, or for magnets with a clear gap. The slab's d or f electrons may still have settled in other orbitals than the crystal's, which isn't checked directly.", "Another cut of this face gives 1.06 J/m².", "The remaining notes are on the crystal's structure and ground state.", "The crystal's relaxation began in space group Imma with 12 atoms in the primitive cell, and ended within 0.03 Å of the higher symmetry of space group I4_1/amd.", "Learned potentials relaxed some other structures of this formula and put them higher, and DFT didn't calculate them, so one may still be lower.", "The magnetic order is undecided, since the lowest states are too close to rank with confidence.", "A distortion to a lower symmetry strains the crystal by up to 0.9% and shifts atoms by up to 0.07 Å, which is averaged out in the structure that is given."]}, "run_times": {"this_property": ["The learned potential PET-OMat, first guess at the structure, which DFT may not use (24 atoms): 10 s on 4 vCPUs (AMD EPYC).", "The learned potential PET-OMat, screening and relaxations of candidate slabs, 4 runs: from 2.5 min (at most 96 atoms, 1 face) to 9.7 min (at most 171 atoms, 4 faces) on 16 vCPUs (AMD EPYC), summing to 24 min.", "Our DFT code, r²SCAN relaxation in a fixed cell, 4 runs (spin-polarised, cell with vacuum): from 3.4 min (48 atoms, 49 k-points, 9 steps) to 11 min (72 atoms, 28 k-points, 8 steps) on 16 vCPUs (AMD EPYC), summing to 24 min.", "Our DFT code, r²SCAN single point, 7 runs (spin-polarised): from 56 s (24 atoms, 700 k-points) to 8.1 min (72 atoms, 50 k-points, cell with vacuum) on 16 vCPUs (AMD EPYC), summing to 24 min.", "Together these used 19 vCPU-hours.", "These runs were for 4 cuts of its faces together."]}}